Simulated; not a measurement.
{"formula": "TbFe2B2", "space_group": "I4/mmm", "property": "optical response and colour of a metal", "method": {"name": "r²SCAN", "program": "our DFT code", "known_error": "In our tests on 21 metals, its reflectance near 633 nm missed the measured one by 4 percentage points in the median, but by 19 to 28 in copper, TiN and AuAl₂, and in an earlier test by 38 in VN."}, "notes": ["The spectrum is that of independent particles, without local fields or spin–orbit coupling. The free electrons' damping isn't calculated, but taken as 0.1 eV. The transitions between bands are smeared by 0.1 eV, and their lifetimes, which would smooth peaks and dips, are left out.", "A reflectance is a flat surface's at normal incidence, and the colour is that of its mirror reflection in daylight. They and ε are means over polarisations. The film is free-standing and has that mean ε, and the sunlight is AM1.5G. The sphere is far smaller than the wavelength, and a value for a range is a mean over photon energy. The dip is the lowest clear local minimum from 390 to 750 nm, and its place is only rough.", "These are the figures of the magnetic order that is given, and can change much with that order. The plasma energy and colour can be far off if the moments are false. The 4f electrons of Tb are held in the core, so every transition from or to them is missing.", "The lowest plasmon is taken as the first energy at which ε₁ rises through zero with an ε₂ under 2, or under 5 if that zero is sharp. The strongest peak of energy loss can lie far higher. Over 8 eV ε₁ often grazes zero, so the plasmon can be many eV wide, and another zero could have counted. Its energy hasn't been tested against measurement.", "The remaining notes are on the crystal's structure and ground state.", "Tb is calculated as trivalent, with its 4f electrons held in the core, so their moment and levels are left out. Its PAW file is pslibrary's, regenerated with an added f projector that was set by agreement with VASP.", "r²SCAN puts the magnetic metals Cr, Fe and Co too low in energy beside many of their compounds, so one that has been made can seem unstable, most of all where that element is among its competing phases.", "r²SCAN can give a metal moments that are too large, or that the real one lacks, and can choose the wrong order."], "caution": "The crystal's structure or ground state is in some doubt; see the notes after the results.", "structure": {"cell": {"a": 3.488, "c": 9.936}, "sites": [["Tb", "2a", 0, 0, 0], ["Fe", "4d", 0, 0.5, 0.25], ["B", "4e", 0, 0, 0.3602]], "relaxed_in": "r²SCAN", "starting_structure": "a calculated one from the Materials Project"}, "values": {"unscreened_plasma_energy_of_free_electrons_eV": 3.3, "least_unscreened_plasma_energy_over_polarisations_eV": 2.69, "polarisation_of_plasmon_and_onset": "across c", "lowest_plasmon_eV": 18.42, "interband_onset_eV": null, "reflectance_percent": {"450 nm": 44, "550 nm": 41, "633 nm": 50, "650 nm": 52}, "permittivity_at_633_nm": {"ε1": -0.05, "ε2": 15}, "dip_in_reflectance": {"wavelength_nm": 520, "reflectance_percent": 39}, "interband_ε2": {"0.5 eV": 41, "0.75 eV": 38, "1 eV": 28, "1.25 eV": 27, "1.5 eV": 22, "2 eV": 14, "3 eV": 13, "5 eV": 8.5}, "plasmonic_quality_−ε1/ε2_at_633_nm": 0.0, "colour_CIELAB": {"L*": 71, "a*": 8, "b*": -1, "C*": 8}, "sunlight_absorbed_by_an_opaque_piece_percent": 47, "daylight_through_a_10_nm_film_percent": 34, "width_of_hyperbolic_range_eV": 0.0, "absorption_of_a_small_sphere_in_water_um2_per_um3": {"400 to 700 nm": 16, "700 to 1350 nm": 5.5}, "mean_interband_ε2_from_800_to_2500_nm": 31}, "ground_state": {"method": "r²SCAN", "program": "our DFT code", "energy_above_hull_meV_per_atom": 51, "magnetic_order_without_4f_moments": "antiferromagnetic", "kind_of_order_is_decided_in_this_method": false}, "notes_on_the_results": {"notes": ["The free electrons' plasma energy is 3.30 eV (3.6 across c and 2.7 along c). The plasmon is given for light polarised across c, where the crystal conducts best. That polarisation's ε₁ first rises through zero at 0.84 eV, but with an ε₂ of 26 that is too damped to count as a plasmon. The lowest zero that is sharp, or has little loss, is the plasmon at 18.42 eV.", "Up to 8 eV, the mean ε₂ of the transitions between bands has a local peak of 15 at 2.6 eV. For light polarised across c, the ε₂ of the transitions between bands is already over 1 at 0.3 eV, the lowest energy that is looked at, so no onset is given. A clear window, in which it stays under 1 just above the plasmon, is looked for only where the plasmon lies under 5 eV.", "At 633 nm, by axis, ε is 1.5 + 18i across c and −3.1 + 9.2i along c.", "Between 0.5 and 5 eV, a small sphere of it in water absorbs with its most prominent peak at 2.15 eV, where its cross-section for each volume is 17 μm² per μm³ and ε is −0.52 + 7.7i for the polarisation that absorbs most. By 5 eV that cross-section has risen further, to 58. The sphere's plasmon needs ε₁ near −3.5 and a small ε₂.", "From 3.23 eV to 5.36 eV, ε₁ is negative for one polarisation and positive for another, and that is the widest of several such stretches. But to count as hyperbolic it has to be larger in size than ε₂ in both, and no such range is 0.05 eV wide. Within that stretch it comes nearest at 4.32 eV, where ε is −2.8 + 9.6i across c and 4.7 + 13i along c.", "The remaining notes are on the crystal's structure and ground state.", "The magnetic order is undecided, since the lowest states are too close to rank with confidence."]}, "run_times": {"this_property": ["Our DFT code, r²SCAN single point with independent-particle optics (10 atoms, 784 k-points, 70 empty bands, spin-polarised): 6.8 min on 16 vCPUs (AMD EPYC)."]}}